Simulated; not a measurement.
{"formula": "Ti2Ir3In2", "space_group": "R-3m", "property": "electron–phonon coupling and superconductivity", "method": {"name": "Harmonic phonons and their coupling to the electrons by linear response in PBEsol, with spin–orbit coupling, and then the isotropic Eliashberg equations, with an assumed μ* of 0.13, the conventional value (arXiv:cond-mat/9604124), which we take at the phonons' root mean square energy", "program": "dft", "known_error": "In our tests on 11 heavy superconductors it gave 0.4 to 3.4 times the measured transition temperatures, and typically 0.8 times."}, "notes": ["The mesh of phonons stands for a supercell 12 Å wide. The electrons' smearing of 0.4 eV, with which the phonons were calculated, can hide a weak charge-density wave. For the sums over the Fermi surface, the phonons and their coupling were interpolated onto a much denser mesh.", "With an eighth of the points on the mesh for the Fermi surface, λ comes out within 1%. The full mesh's density of states is within 3% of the converged one. The phonons' own mesh wasn't refined. At q = (0, 0, 1.5) and q = (0.5, 0, 0.5) in the reciprocal axes of the cell that is given, where a distortion would double the primitive cell, the phonons are merely interpolated, so an instability there could be missed.", "A transition temperature of zero means that none was found down to 0.1 K.", "It's in PBEsol since we don't run r²SCAN's linear response with spin–orbit coupling."], "caution": "Some of these results are doubtful; see the notes after them.", "structure": {"cell": {"a": 4.392, "c": 21.775}, "sites": [["Ti", "6c", 0, 0, 0.3795], ["Ir", "3a", 0, 0, 0], ["Ir", "6c", 0, 0, 0.261], ["In", "6c", 0, 0, 0.1298]], "relaxed_in": "r²SCAN", "starting_structure": "a guess, made by putting other elements into another crystal's structure, and relaxing or resizing it with learned potentials"}, "values": {"electron_phonon_coupling_lambda": 0.25, "lambda_by_the_element_that_moves": {"Ti": 0.06, "Ir": 0.11, "In": 0.07}, "three_lowest_branches_share_of_lambda_percent": 30, "most_strongly_coupled_share_of_the_zone_that_gives_half_of_lambda_percent": 36, "superconducting_temperature_K": 0.0, "superconducting_temperature_at_other_mu_star_K": {"0.10": 0, "0.16": 0}, "superconducting_temperature_anisotropic_K": 0.0, "sommerfeld_coefficient_with_phonon_enhancement_mJ_per_K2_per_mol_of_formula_units": 8.8, "states_of_both_spins_at_fermi_level_per_eV_per_atom": 0.43, "plasma_energy_eV": 3.2, "root_mean_square_fermi_speed_1e6_m_per_s": 0.4, "coupling_weighted_logarithmic_mean_phonon_energy_meV": 15, "coupling_weighted_root_mean_square_phonon_energy_meV": 20, "lambda_times_mean_square_phonon_energy_meV2": 96, "phonon_energy_below_which_half_of_lambda_lies_meV": 15, "highest_phonon_energy_meV": 40}, "ground_state": {"method": "r²SCAN", "program": "dft", "energy_above_hull_meV_per_atom": 0, "magnetic_order": "none"}, "notes_on_the_results": {"notes": ["The values aren't for the structure given, but for the one to which it relaxes again in PBEsol without spin–orbit coupling, where its volume is 1.6% smaller.", "The density of states is averaged over much less than 0.1 eV, and a mean over that range differs from it."]}, "run_times": {"this_property": ["PBEsol single point, 2 runs (7 atoms): 6 s (108 k-points) and 20 s (864 k-points) on 4 vCPUs (Intel Xeon).", "PBEsol relaxation (7 atoms, 338 k-points, 5 steps): 16 s on 4 vCPUs (Intel Xeon).", "PBEsol+SOC DFPT electron–phonon coupling with its ground state, Boltzmann resistivity and Eliashberg equations (7 atoms, 432 k-points, 16-point q-mesh, 8,192-point fine k- and q-mesh): 20 min on 60 vCPUs (AMD EPYC).", "Together these used 20 vCPU-hours."]}}